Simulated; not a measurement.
{"formula": "Y2RuF2", "space_group": "I4/mmm", "property": "optical response and colour of a metal", "method": {"name": "r²SCAN", "program": "dft", "known_error": "In our tests on 21 metals, its reflectance near 633 nm missed the measured one by 4 percentage points in the median, but by 19 to 28 in copper, TiN and AuAl₂, and in an earlier test by 38 in VN."}, "notes": ["The spectrum is that of independent particles, without local fields or spin–orbit coupling. The free electrons' damping isn't calculated, but taken as 0.1 eV. The transitions between bands are smeared by 0.1 eV, and their lifetimes, which would smooth peaks and dips, are left out.", "A reflectance is a flat surface's at normal incidence, and the colour is that of its mirror reflection in daylight. They and ε are means over polarisations. The film is free-standing and has that mean ε, and the sunlight is AM1.5G. The sphere is far smaller than the wavelength, and a value for a range is a mean over photon energy. The dip is the lowest clear local minimum from 390 to 750 nm, and its place is only rough.", "Correlation, which makes the electrons of a narrow d band heavier, is left out, so the real plasma energies are probably lower.", "The lowest plasmon is taken as the first energy at which ε₁ rises through zero with an ε₂ under 2, or under 5 if that zero is sharp. The strongest peak of energy loss can lie far higher."], "values": {"unscreened_plasma_energy_of_free_electrons_eV": 2.62, "least_unscreened_plasma_energy_over_polarisations_eV": 0.8, "polarisation_of_plasmon_and_onset": "across c", "lowest_plasmon_eV": 4.97, "interband_onset_eV": null, "width_of_clear_window_above_plasmon_eV": 0.0, "reflectance_percent": {"450 nm": 33, "550 nm": 49, "633 nm": 46, "650 nm": 47}, "permittivity_at_633_nm": {"ε1": 4.6, "ε2": 11}, "dip_in_reflectance": {"wavelength_nm": 420, "reflectance_percent": 29}, "interband_ε2": {"0.5 eV": 1.8, "0.75 eV": 2.3, "1 eV": 8.5, "1.25 eV": 17, "1.5 eV": 15, "2 eV": 10, "3 eV": 6.9, "5 eV": 3.7}, "colour_CIELAB": {"L*": 74, "a*": -6, "b*": 16, "C*": 17}, "sunlight_absorbed_by_an_opaque_piece_percent": 57, "daylight_through_a_10_nm_film_percent": 37, "width_of_hyperbolic_range_eV": 0.3, "absorption_of_a_small_sphere_in_water_um2_per_um3": {"400 to 700 nm": 19, "700 to 1350 nm": 3.6}, "mean_interband_ε2_from_800_to_2500_nm": 9.4}, "structure": {"cell": {"a": 3.528, "c": 13.054}, "sites": [["Y", "4e", 0, 0, 0.3726], ["Ru", "2a", 0, 0, 0], ["F", "4d", 0, 0.5, 0.25]], "relaxed_in": "r²SCAN", "starting_structure": "a calculated one from the Alexandria database"}, "ground_state": {"method": "r²SCAN", "program": "dft", "energy_above_hull_meV_per_atom": 70, "magnetic_order": "none"}, "notes_on_the_results": {"notes": ["The free electrons' plasma energy is 2.62 eV (3.2 across c and 0.8 along c). The plasmon is given for light polarised across c, where the crystal conducts best. That polarisation's ε₁ first rises through zero at 0.67 eV, but with an ε₂ of 5.2 that is too damped to count as a plasmon. The lowest zero that is sharp, or has little loss, is the plasmon at 4.97 eV. By axis, the lowest plasmons are: 4.97 eV (a zero at 0.67 eV is too damped) across c and 6.68 eV (a zero at 0.21 eV is too damped) along c.", "Up to 8 eV, the mean ε₂ of the transitions between bands has local peaks of 17 at 1.3 eV, 15 at 4.1 eV, 5.3 at 5.8 eV and 4.3 at 7.0 eV. For light polarised across c, the ε₂ of the transitions between bands is already over 1 at 0.3 eV, the lowest energy that is looked at, so no onset is given. It is over 1 at the plasmon, so no clear window, in which it would stay under 1, opens there.", "At 633 nm, by axis, ε is −1.9 + 13i across c and 17 + 4.9i along c. Depending on the polarisation, it reflects 50% across c and 39% along c, a contrast of 11 points.", "Between 0.5 and 5 eV, a small sphere of it in water absorbs with its most prominent peak at 4.64 eV, where its cross-section for each volume is 111 μm² per μm³ and ε is −2.7 + 3.8i for the polarisation that absorbs most. The sphere's plasmon needs ε₁ near −3.5 and a small ε₂.", "From 0.3 eV, the lowest energy that is looked at, to 0.60 eV the crystal is hyperbolic: ε₁ is negative for one polarisation and positive for another, and in both larger in size than ε₂. The loss matters least at 0.38 eV, where ε is −48 + 20i across c and 7.8 + 2.1i along c. Its upper end is set by the negative ε₁, and just beyond it ε is −5.6 + 6.0i across c."]}, "run_times": {"this_property": ["r²SCAN single point with independent-particle optics (5 atoms, 800 k-points, 400-point k-mesh for the optics, 67 bands, k·p interpolation between the k-points): 27 s on 4 vCPUs (AMD EPYC)."]}}